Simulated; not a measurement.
{"formula": "CaIn5O8", "space_group": "F-43m", "property": "plasma frequency and Fermi velocity", "method": {"name": "r²SCAN", "program": "The DFT code and BoltzTraP2 26.3.1", "known_error": "In our tests on 28 metals, its plasma frequencies missed the measured ones by 13% in the median and were mostly too high, most of all in the magnets Fe and FeSn, at 1.7 and 2.6 times the measured."}, "notes": ["BoltzTraP2 interpolated the bands from 45 irreducible k-points. The sums over the Fermi surface are at 300 K, without spin–orbit coupling. The plasma frequency is Drude's, unscreened. All electrons are taken to have one mean free path λ, which isn't calculated. Correlations that make electrons heavier are left out."], "structure": {"cell": {"a": 9.276}, "sites": [["Ca", "4a", 0, 0, 0], ["In", "4c", 0.25, 0.25, 0.25], ["In", "16e", 0.6262, 0.6262, 0.6262], ["O", "16e", 0.386, 0.386, 0.386], ["O", "16e", 0.8608, 0.8608, 0.8608]], "relaxed_in": "r²SCAN", "starting_structure": "a calculated one from the Alexandria database"}, "values": {"plasma_frequency_eV": 2.66, "rms_fermi_velocity_1e5_m_per_s": 6.38, "resistivity_times_mean_free_path_1e-16_ohm_m2": 46.0}, "ground_state": {"method": "r²SCAN", "program": "dft", "energy_above_hull_meV_per_atom": 56, "magnetic_order": "none"}, "notes_on_the_results": {"notes": ["The remaining notes are on the crystal's structure and ground state.", "The ground state's Fermi level lies about 2.3 eV above a gap of about 1.2 eV, with 1 electron between them for every 14 atoms, and about 0.7 eV below a gap of about 0.4 eV, with 1 hole between them for every 14 atoms."]}, "run_times": {"this_property": ["r²SCAN single point with band energies, 2 runs (14 atoms, 6×6×6 k-mesh): 16 s (bands at 20 k-points) and 20 s (bands at 45 k-points) on 4 vCPUs (AMD EPYC).", "r²SCAN single point with band energies (14 atoms, 6×6×6 k-mesh, bands at 320 k-points): 17 s on 16 vCPUs (AMD EPYC).", "BoltzTraP2, band interpolation and Boltzmann transport, 2 runs (14 atoms, 1 band): 3 s (20 irreducible k-points) and 3 s (45 irreducible k-points) on 4 vCPUs (Intel Xeon).", "Together these used 7.3 vCPU-minutes."]}}